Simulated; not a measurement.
{"formula": "Ca5Ge2P6", "space_group": "Pbam", "property": "orbital make-up of the electronic states", "method": {"name": "r²SCAN, with Löwdin's projections of the states", "program": "our DFT code", "known_error": "In our tests on 61 crystals, our DFT code and VASP agreed within 0.05 eV on a centre and 1 point on a share nine times in ten, but another choice of orbitals often changes a share by 10 to 60% of itself, and typically moves a centre by 0.1 eV, or by 0.3 for an early metal's d and 0.7 for a metal's p."}, "notes": ["Our DFT code projects the states on free atoms' orbitals, made orthogonal by Löwdin's method, and our own script averages over energy, so counts and shares are approximate.", "A shell's centre is the mean energy of the middle 80% of its filled states, over all its element's atoms, and its marks are the means around their 10% and 90% points. Its count includes its share of the bonds, so a formally empty shell has one too.", "Energies are from the valence-band top, and states are counted down to −17 eV. A shell may have gaps between its marks, so its centre is a mean and needn't be a level. Weight in a distant band can pull a mark far out, and the centre too.", "The shares of the highest filled and the lowest empty state are means over any states that are degenerate with them. Those within 0.3 eV can differ, since a flatter band nearby can outweigh that state.", "The rest of the states lies in shells that aren't named, such as most elements' outer s, or in no orbital, as between the atoms. Most metals' empty p shells aren't projected on, so their neighbours' counts and shares take in part of that weight.", "The empty d shell of Ca is projected on for the shares, and not for the counts.", "The d shell of Ca is wide enough to take in part of the neighbours' states, so its weight in the filled states can be too high."], "caution": "The crystal's structure or ground state is in some doubt; see the notes after the results.", "values": {"filled_shells": {"Ge 4s": {"electrons_per_atom": 1.3, "centre_eV": -9.87, "lower_mark_eV": -12.6, "upper_mark_eV": -6.1}, "Ge 4p": {"electrons_per_atom": 2.5, "centre_eV": null, "lower_mark_eV": null, "upper_mark_eV": -2.6}, "P 3p": {"electrons_per_atom": 4.4, "centre_eV": -2.29, "lower_mark_eV": -4.9, "upper_mark_eV": -0.7}}, "shares_within_0.3_eV_of_the_valence_band_top_percent": {"P 3p": 83, "Ca 3d": 11, "Ge 4p": 1, "Ge 4s": 1, "the rest": 4}, "shares_within_0.3_eV_of_the_conduction_band_bottom_percent": {"P 3p": 28, "Ge 4s": 22, "Ca 3d": 21, "Ge 4p": 13, "the rest": 16}, "shares_of_the_highest_filled_state_percent": {"P 3p": 89, "Ca 3d": 9, "the rest": 2}, "shares_of_the_lowest_empty_state_percent": {"Ge 4s": 24, "Ca 3d": 22, "P 3p": 22, "Ge 4p": 13, "the rest": 19}}, "structure": {"cell": {"a": 10.996, "b": 13.564, "c": 3.9}, "sites": [["Ca", "2a", 0, 0, 0], ["Ca", "4g", 0.071, 0.2481, 0], ["Ca", "4g", 0.161, 0.5073, 0], ["Ge", "4h", 0.1784, 0.7175, 0.5], ["P", "4g", 0.1821, 0.8263, 0], ["P", "4h", 0.0123, 0.6134, 0.5], ["P", "4h", 0.1587, 0.101, 0.5]], "relaxed_in": "r²SCAN", "starting_structure": "a calculated one from the Alexandria database"}, "ground_state": {"method": "r²SCAN", "program": "our DFT code", "energy_above_hull_meV_per_atom": 49, "magnetic_order": "none"}, "notes_on_the_results": {"notes": ["Part of Ge 4p lies far down, among the s bands, which pull its lower mark down to −10.3 eV, and can pull its centre too, which comes out at −5.32 eV, so neither is given as a value.", "The remaining notes are on the crystal's structure and ground state.", "In r²SCAN, a gap as narrow as this crystal's is often half the real one, or less."]}, "run_times": {"this_property": ["Our DFT code, r²SCAN single point with density of states, 2 runs (26 atoms, 72 k-points, 280-point k-mesh for the density of states): 53 to 61 s each on 16 vCPUs (AMD EPYC).", "Of these, the runs added for the analysis of the shells (methods run: r²SCAN) used 14 vCPU-minutes.", "Of these, the runs added for the analysis of the band edges (methods run: r²SCAN) used 16 vCPU-minutes.", "A calculation may also rest on runs that weren't added for it."]}}